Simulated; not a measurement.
{"formula": "RbFe3(SeO4)2(OH)6", "space_group": "R-3m", "property": "a calculation that gave no result", "of": {"calculation": "magnetocrystalline anisotropy", "settings": {"functional": "r2SCAN", "self-consistent": false}}, "method": {"name": "magnetocrystalline anisotropy, for the crystal as relaxed in r²SCAN+U (U = 2.5 eV on Fe)", "program": "dft"}, "notes": ["The remaining notes are on the crystal's structure and ground state.", "In our tests on oxides, the gap in r²SCAN with a U missed measured ones by 0.5 eV on average, and was about as often too wide as too narrow.", "r²SCAN+U can choose the wrong magnetic order, or give one to a crystal that really has none."], "caution": "The crystal's structure or ground state is in some doubt; see the notes after the results.", "structure": {"cell": {"a": 7.447, "c": 17.937}, "sites": [["Rb", "3a", 0, 0, 0], ["Fe", "9d", 0.5, 0, 0.5], ["H", "18h", 0.1392, 0.8608, 0.55], ["Se", "6c", 0, 0, 0.3089], ["O", "6c", 0, 0, 0.3998], ["O", "18h", 0.1204, 0.8796, 0.7227], ["O", "18h", 0.1265, 0.8735, 0.1408]], "relaxed_in": "r²SCAN+U (U = 2.5 eV on Fe)", "starting_structure": "a measured one from the Crystallography Open Database"}, "ground_state": {"method": "r²SCAN+U", "program": "dft", "energy_above_hull_meV_per_atom": 0, "magnetic_order": "ferrimagnetic", "kind_of_order_is_decided_in_this_method": false}, "notes_on_the_results": {"notes": ["The anisotropy is not settled, since the spins' response to spin–orbit coupling comes out unstable. An unstable response may be the method's fault, or the calculated collinear order may be no minimum.", "The remaining notes are on the crystal's structure and ground state.", "The magnetic order is undecided, since the lowest states are too close to rank with confidence.", "The gap depends on the order: in r²SCAN+U and on the same k-points, another state, with opposed spins and no net moment, has a gap that is 0.34 eV wider.", "A non-collinear magnetic order, of which none was calculated, is likely to be lower.", "In its magnetic order, a distortion shifts atoms by up to 0.01 Å, which is averaged out in the structure that is given."]}, "run_times": {"this_calculation": ["r²SCAN single point with force-theorem magnetic anisotropy, stopped by an error, 3 runs (26 atoms, 3×3×3 k-mesh, spin-polarised): 35 to 55 s each on 16 vCPUs (AMD EPYC), summing to 2.3 min."]}}